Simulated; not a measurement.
{"formula": "Sc6PdGa2", "space_group": "Immm", "property": "magnetic ordering temperature, exchange couplings and magnons", "method": {"name": "r²SCAN linear response, with a classical Monte Carlo", "program": "The DFT code and UppASD 6.0.2"}, "notes": ["The spins are turned slightly, with all the electrons free to relax, and the energy is mapped on E = −Σ J e·e over pairs of unit vectors, so a positive J favours parallel spins.", "The response is on a k-mesh of 256 points, with 192 empty bands and a smearing of 0.1 eV.", "The model leaves out anisotropy, which can hold a collinear order against a small gain.", "The Curie–Weiss temperature is much rougher than an ordering temperature, and can have the wrong sign where couplings compete.", "A coupling's neighbours are the number of such pairs that an atom of its first site has, on average.", "An element's sites are numbered as they come in the structure."], "caution": "Some of these results are doubtful; see the notes after them.", "structure": {"cell": {"a": 8.794, "b": 9.023, "c": 9.504}, "sites": [["Sc", "8l", 0, 0.2919, 0.3268], ["Sc", "8m", 0.1921, 0, 0.257], ["Sc", "8n", 0.1792, 0.2691, 0], ["Pd", "2a", 0, 0, 0], ["Pd", "2c", 0.5, 0.5, 0], ["Ga", "4e", 0.3443, 0, 0], ["Ga", "4j", 0.5, 0, 0.3728]], "relaxed_in": "r²SCAN", "starting_structure": "a calculated one from the Alexandria database"}, "values": {"curie_temperature_K": null, "mean_field_temperature_K": null, "curie_weiss_temperature_K": 23, "model_keeps_the_order": false, "magnon_bandwidth_meV": null, "mean_spins_with_what_they_induce_μB": {"Sc2": 0.23}, "chief_couplings": [{"pair": "Sc2–Sc2", "distance_Å": 3.38, "neighbours": 1, "J_meV": 1.99}, {"pair": "Sc2–Sc2", "distance_Å": 4.62, "neighbours": 1, "J_meV": 1.95}, {"pair": "Sc2–Sc2", "distance_Å": 4.62, "neighbours": 2, "J_meV": -0.23}, {"pair": "Sc2–Sc2", "distance_Å": 4.89, "neighbours": 1, "J_meV": -0.44}, {"pair": "Sc2–Sc2", "distance_Å": 5.72, "neighbours": 1, "J_meV": 2.25}, {"pair": "Sc2–Sc2", "distance_Å": 5.94, "neighbours": 1, "J_meV": -0.27}, {"pair": "Sc2–Sc2", "distance_Å": 6.3, "neighbours": 4, "J_meV": 0.18}, {"pair": "Sc2–Sc2", "distance_Å": 7.89, "neighbours": 4, "J_meV": 0.19}, {"pair": "Sc2–Sc2", "distance_Å": 7.89, "neighbours": 4, "J_meV": -0.02}]}, "ground_state": {"method": "r²SCAN", "program": "dft", "energy_above_hull_meV_per_atom": 54, "magnetic_order": "ferromagnetic"}, "notes_on_the_results": {"notes": ["No d or f shell in it has a moment of over 0.25 μB, so the model takes the atoms with the largest moments for its spins. Such moments needn't act as rigid spins, so its temperatures may be far off.", "In this calculation it is a metal.", "All of one atom's couplings add up to: Sc2 +5.93 meV. The model fades them out between 7 and 14 Å, and each sum is of the faded ones, though the chief couplings are given whole.", "Cooled in UppASD, the model ends in another collinear order, 0.93 meV per spin below this order. That gain is 23.9% of the cooled state's energy. In that state the Sc2–Sc2 pairs at 4.62 Å that are parallel in this order have a mean cosine of +0.33, and the Sc2–Sc2 pairs at 4.89 Å that are parallel in this order have a mean cosine of −1.00.", "In a classical Monte Carlo (UppASD) the cooled state orders at 8.7 K, against 30 K in mean field. Since that state isn't the collinear order that was calculated, neither of its temperatures is given as a value. Couplings from small turns may not hold so far from the calculated order, so they suggest only that turning some spins would lower it. Moments this small change their size as they turn, which the model leaves out, so the temperatures may be wrong by a factor of two or more.", "The remaining notes are on the crystal's structure and ground state.", "DFT often gives a metal weak moments that the real one lacks, so this one's may not be real."]}, "run_times": {"this_property": ["r²SCAN single point (18 atoms, 45 k-points, spin-polarised, light settings): 33 s on 4 vCPUs (Intel Xeon).", "r²SCAN single point with exchange couplings (18 atoms, 256 k-points, spin-polarised): 96 min on 16 vCPUs (Intel Xeon).", "UppASD, classical Heisenberg Monte Carlo temperature scan with the model's ground state (4 spins and 234 couplings per cell, supercells of some thousands of spins): 23 s on 16 vCPUs (AMD EPYC).", "Together these used 26 vCPU-hours."]}}